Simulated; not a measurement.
{"material": "amorphous Ge₈S₆₅Te₂₇", "nominal_atomic_percent": {"Ge": 8.0, "S": 65.0, "Te": 27.0}, "how_its_cells_were_made": "A learned potential (a NEP) cooled 6 melts of about 100 atoms (starting temperature 1200 K) at 0.7 K/ps, under 0.3 GPa, and another, PET-MAD, annealed them. VASP, in r²SCAN+rVV10 without spin, then relaxed each glass's atoms and volume at 0 K. The melts were cooled under a load, which was chosen to bring six trial glasses near their measured densities. So fast a quench leaves more disorder than a real glass has, and the composition may really crystallise or unmix.", "cell": "Number 2 of 6. One cell's values scatter about the glass's.", "atoms_in_the_cell": {"Ge": 8, "S": 65, "Te": 27}, "structure": {"method": "A learned potential's quench, last relaxed in r²SCAN+rVV10 by our DFT code.", "cubic_cell_side_angstrom": 14.277, "positions_angstrom": {"Ge": [[12.14, 1.72, 10.16], [8.88, 1.63, 8.59], [5.94, 13.69, 8.25], [11.66, 5.13, 9.3], [6.57, 6.37, 12.25], [12.77, 12.44, 9.69], [3.75, 12.53, 10.65], [13.58, 5.09, 1.23]], "S": [[9.6, 4.63, 10.07], [8.14, 4.09, 4.77], [13.74, 9.93, 7.36], [13.68, 0.23, 9.59], [11.33, 7.14, 13.87], [1.21, 10.95, 14.24], [9.47, 7.6, 4.66], [0.09, 11.72, 8.2], [5.86, 13.41, 6.05], [4.95, 4.15, 6.92], [11.95, 1.94, 4.75], [2.26, 4.04, 10.68], [11.28, 6.49, 7.54], [7.06, 1.5, 0.53], [12.07, 10.43, 6.27], [3.68, 7.95, 1.63], [2.0, 13.24, 11.87], [11.63, 0.88, 2.99], [13.0, 11.19, 1.97], [2.33, 6.11, 10.71], [0.6, 5.29, 13.84], [10.07, 0.91, 10.38], [5.06, 7.98, 12.61], [6.07, 8.34, 7.38], [14.28, 3.91, 2.99], [10.76, 12.46, 8.59], [13.76, 7.12, 5.4], [8.37, 0.96, 13.38], [3.74, 13.76, 8.81], [7.87, 8.11, 8.25], [0.78, 4.89, 7.86], [5.08, 2.84, 12.05], [0.44, 14.13, 1.5], [12.41, 5.74, 5.94], [5.12, 5.37, 5.24], [8.95, 3.86, 8.28], [9.11, 0.57, 6.66], [10.15, 12.15, 3.89], [12.9, 2.93, 11.91], [5.02, 10.82, 4.14], [6.72, 1.3, 9.14], [7.23, 5.39, 14.19], [8.38, 7.54, 11.5], [6.26, 4.26, 3.95], [3.09, 3.44, 12.44], [11.65, 3.88, 0.78], [0.52, 1.47, 0.29], [2.67, 12.1, 13.49], [4.26, 1.95, 2.27], [2.3, 8.63, 4.57], [0.72, 3.38, 6.44], [12.94, 6.16, 10.8], [8.23, 8.34, 0.61], [1.94, 1.91, 7.13], [3.83, 10.32, 10.66], [3.16, 13.87, 3.98], [12.56, 11.83, 11.73], [10.62, 10.57, 7.71], [6.83, 6.89, 1.22], [7.64, 8.93, 10.21], [6.84, 11.73, 8.75], [9.74, 1.23, 2.38], [3.64, 3.87, 1.61], [12.53, 3.21, 8.57], [14.13, 10.16, 3.27]], "Te": [[5.45, 11.02, 6.72], [0.92, 0.38, 3.87], [0.84, 8.65, 13.33], [9.33, 11.48, 12.17], [12.21, 8.43, 10.32], [3.31, 6.78, 13.78], [5.9, 13.31, 11.96], [6.03, 4.46, 10.56], [9.6, 5.49, 3.45], [7.39, 10.15, 1.98], [2.53, 9.2, 8.84], [2.27, 4.62, 3.42], [10.57, 10.5, 2.02], [12.18, 9.28, 12.98], [12.38, 1.87, 14.02], [6.74, 10.87, 12.91], [1.36, 8.06, 2.46], [11.49, 0.25, 6.44], [9.7, 13.22, 14.23], [4.69, 0.58, 0.32], [4.14, 2.06, 6.06], [4.13, 6.99, 9.14], [2.73, 11.4, 4.36], [7.31, 8.61, 4.34], [12.12, 7.21, 1.86], [8.41, 13.62, 3.47], [1.73, 6.73, 6.6]]}}, "density": {"method": "The volume that VASP's r²SCAN+rVV10 gave after the learned potential's quench.", "known_error": "It was about 4% under the measured density in 32 chalcogenide glasses and films.", "g_per_cm3": 3.49}, "thermal_conductivity": {"method": "Calculated by the harmonic theory of Allen and Feldman, in r²SCAN+rVV10 without spin, by our plane-wave PAW DFT code. That relaxed the cell's atoms again at its volume, to 0.003 eV/Å, and found its force constants by perturbation theory, at 300 eV and Γ. They were interpolated to 4×4×4 wavevectors, with the long-ranged forces of the Born charges. A mode's diffusivity sums its couplings to the others by the heat flux, and we gave that sum's delta function a Gaussian's standard deviation of 0.47 meV, which is four spacings of the lower half of the modes. The modes have Bose–Einstein statistics, and the structure is frozen at every temperature. Anharmonicity, the long free paths of sound waves, any electrons' heat and a film's interfaces are left out.", "known_error": "It usually reads low, and it failed its check on changes. For about 35 chalcogenide glasses and films at room temperature, it gave a median of about 0.75 of the measured value, and 0.6 to 1.15 for eight in ten. Most bulk selenides read about 0.7, as did Ge₂Sb₂Te₅, the best-measured film, while one laboratory's films and two Te-rich glasses mostly read high. It followed the changes among bulk Ge–Ga–Se glasses, but among like tellurides it did worse than assuming none. Other temperatures are unchecked, and many such glasses soften or crystallise below 600 K.", "at_300_k_w_per_m_k": 0.147, "along_x_y_and_z_at_300_k_w_per_m_k": [0.143, 0.157, 0.141], "by_temperature_w_per_m_k": {"100 K": 0.132, "150 K": 0.14, "200 K": 0.144, "250 K": 0.146, "300 K": 0.147, "400 K": 0.148, "500 K": 0.148, "600 K": 0.149}}, "dielectric_response": {"method": "Perturbation theory in r²SCAN+rVV10 by our DFT code, on one shifted k-point, with the ions' part from the harmonic modes at Γ. One soft mode can dominate that part in a cell.", "known_error": "These weren't checked against measurements, and defect levels in a quenched cell's gap can inflate them. In 99 chalcogenide cells the electronic constant was a median 6% above that of a method in VASP, and the static one 9%. In this cell, the program warned that the k-points may be too few for this response.", "electronic_dielectric_constant": 9.18, "static_dielectric_constant": 15.0, "mean_born_charges_e": {"Ge": 2.9, "S": -0.78, "Te": 1.03}}, "run_times": ["r²SCAN+rVV10 relaxation, perturbation theory with a field and Allen–Feldman sums in our DFT code (100 atoms): 676 s on 16 vCPUs (AMD EPYC)."]}